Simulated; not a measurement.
{"formula": "InRhIrO6", "space_group": "P-31c", "property": "electric field gradients and quadrupole couplings", "method": {"name": "r²SCAN", "program": "dft", "known_error": "These runs use the DFT code's usual PAW data, as the ground state did."}, "notes": ["The gradients are for atoms at rest. Vzz is the tensor's principal value of largest size. A coupling is the size of eQVzz/h, for the isotope's tabulated quadrupole moment Q (Stone, IAEA, INDC(NDS)-0833, 2021).", "Spin–orbit coupling is left out, which can move the gradients at and beside In and Ir. In our tests it moved some heavy elements' by next to nothing, and Bi's in Bi₂Se₃ by over half.", "The gradients are those of the magnetic state, whose order, uneven filling of the orbitals or slight distortion can give a site a gradient or an asymmetry that the structure's symmetry forbids. Where it makes a site's atoms differ, the largest is given. An NQR line leaves out the hyperfine field of that order, which would split it.", "The gradient at Ir depends on how its open d shell is filled, which spin–orbit coupling, left out here, can change. In our tests on four salts of Fe with nearly degenerate d orbitals, the splittings were mostly 1.6 to 3 times too large.", "The remaining notes are on the crystal's structure and ground state.", "Without a U, r²SCAN can turn an insulating oxide or halide with moments into a metal.", "The magnetic orders were compared without spin–orbit coupling, which is strong on Rh and Ir, and can change which is lowest.", "r²SCAN can give a metal moments that are too large, or that the real one lacks, and can choose the wrong order."], "caution": "Some of these results are doubtful; see the notes after them.", "structure": {"cell": {"a": 5.118, "c": 9.149}, "sites": [["In", "2b", 0, 0, 0], ["Rh", "2c", "1/3", "2/3", 0.25], ["Ir", "2d", "2/3", "1/3", 0.25], ["O", "12i", 0.0057, 0.3571, 0.6332]], "relaxed_in": "r²SCAN", "starting_structure": "a calculated one from the Alexandria database"}, "values": {"sites": {"In": {"Vzz_1e21_V_per_m2": -0.51, "asymmetry": 0.0, "isotope": "115In", "quadrupole_coupling_size_MHz": 9.6, "highest_NQR_line_MHz": 1.6}, "Rh": {"Vzz_1e21_V_per_m2": 5.1, "asymmetry": 0.0}, "Ir": {"Vzz_1e21_V_per_m2": 8.4, "asymmetry": 0.0, "Vzz_axis": "along c", "isotope": "191Ir", "quadrupole_coupling_size_MHz": 166, "highest_NQR_line_MHz": 82.8}, "O": {"Vzz_1e21_V_per_m2": -7.98, "asymmetry": 0.14, "isotope": "17O", "quadrupole_coupling_size_MHz": 4.94, "highest_NQR_line_MHz": 1.48}}}, "ground_state": {"method": "r²SCAN", "program": "dft", "energy_above_hull_meV_per_atom": 100, "magnetic_order": "ferromagnetic", "kind_of_order_is_decided_in_this_method": false}, "notes_on_the_results": {"notes": ["By Löwdin's projections in the DFT code, Ir's d orbitals hold 6.73 electrons, and dxy + dx²−y² − (dxz + dyz)/2 − dz² is +0.02, with z along the axis of Vzz. These counts move charge from anions to cations, so they compare only between sites with like neighbours, and to about 0.03 electron. A positive imbalance makes Vzz more positive, but uneven p orbitals, which aren't counted, often outweigh it.", "The gradient at Ir is less sure than the known error says.", "At In, Rh and O, a coarser mesh of k-points may change the gradient by up to a quarter, or by 0.04 × 10²¹ V/m² where it is small.", "The remaining notes are on the crystal's structure and ground state.", "The magnetic order is undecided, since the lowest states are too close to rank with confidence.", "The Rh and Ir ions lie on a symmetry axis and, by a rough count from the net moment, may have their d level partly filled, and no run started from a Jahn–Teller distortion that alternates from ion to ion. So r²SCAN could have missed a gap that needs such a distortion, or an order of the orbitals or charges."]}, "run_times": {"this_property": ["r²SCAN single point with electric field gradients (18 atoms, 1,183 k-points, spin-polarised): 46 s on 16 vCPUs (Intel Xeon).", "r²SCAN single point with electric field gradients on a coarser k-mesh as a check (18 atoms, 600 k-points, spin-polarised): 3.9 min on 4 vCPUs (Intel Xeon).", "r²SCAN single point (18 atoms, 600 k-points, spin-polarised): 25 s on 16 vCPUs (AMD EPYC).", "Together these used 34 vCPU-minutes."]}}